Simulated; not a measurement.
{"formula": "CoIr2Zn", "space_group": "R3m", "property": "orbital make-up of the electronic states", "method": {"name": "r²SCAN, with Löwdin's projections of the states", "program": "our DFT code", "known_error": "In our tests on 61 crystals, our DFT code and VASP agreed within 0.05 eV on a centre and 1 point on a share nine times in ten, but another choice of orbitals often changes a share by 10 to 60% of itself, and typically moves a centre by 0.1 eV, or by 0.3 for an early metal's d and 0.7 for a metal's p."}, "notes": ["Our DFT code projects the states on free atoms' orbitals, made orthogonal by Löwdin's method, and our own script averages over energy, so counts and shares are approximate.", "A shell's centre is the mean energy of the middle 80% of its filled states, over all its element's atoms, and its marks are the means around their 10% and 90% points. Its count includes its share of the bonds, so a formally empty shell has one too.", "In our tests against measurement (in arXiv:1505.05245 and arXiv:2007.11150), r²SCAN put the d states of Zn and Cd 1.6 to 3.2 eV too high.", "Energies are from the Fermi level, and states are counted down to −12 eV, or −17 for Zn 3d. A shell may have gaps between its marks, so its centre is a mean and needn't be a level. Weight in a distant band can pull a mark far out, and the centre too.", "Densities of states are of both spins, and are converged to about 5%, except beside narrow peaks and in dips. Those at the Fermi level are averaged over about 0.1 eV, so beside a steep edge they take in its tail.", "The rest of the states lies in shells that aren't named, such as most elements' outer s, or in no orbital, as between the atoms. Most metals' empty p shells aren't projected on, so their neighbours' counts and shares take in part of that weight.", "These states are calculated without spin–orbit coupling, which would split Ir 5d.", "The remaining notes are on the crystal's structure and ground state.", "r²SCAN puts the magnetic metals Cr, Fe and Co too low in energy beside many of their compounds, so one that has been made can seem unstable, most of all where that element is among its competing phases.", "r²SCAN can give a metal moments that are too large, or that the real one lacks, and can choose the wrong order."], "values": {"filled_shells": {"Co 3d": {"electrons_per_atom": 7.6, "centre_eV": -2.89, "lower_mark_eV": -5.2, "upper_mark_eV": -0.7}, "Ir 5d": {"electrons_per_atom": 8.1, "centre_eV": -3.43, "lower_mark_eV": -6.3, "upper_mark_eV": -0.8}, "Zn 3d": {"electrons_per_atom": 10.0, "centre_eV": -7.63, "lower_mark_eV": -8.2, "upper_mark_eV": -6.5}}, "states_at_the_fermi_level_per_eV_per_atom": 0.64, "mean_states_per_eV_per_atom_in_ranges_from_the_fermi_level": {"−1.5 to 0 eV": 0.95, "−0.3 to 0 eV": 0.73, "0 to 0.3 eV": 0.69, "0 to 1.5 eV": 0.73}, "shares_at_the_fermi_level_percent": {"Ir 5d": 45, "Co 3d": 43, "the rest": 12}, "states_at_the_fermi_level_per_eV_per_atom_of_its_element": {"Co 3d": 1.11, "Ir 5d": 0.58, "Zn 3d": 0.011}}, "structure": {"cell": {"a": 2.709, "c": 25.184}, "sites": [["Co", "3a", 0, 0, 0], ["Ir", "3a", 0, 0, 0.4146], ["Ir", "3a", 0, 0, 0.5852], ["Zn", "3a", 0, 0, 0.1667]], "relaxed_in": "r²SCAN", "starting_structure": "a calculated one from the Alexandria database"}, "ground_state": {"method": "r²SCAN", "program": "our DFT code", "energy_above_hull_meV_per_atom": 36, "magnetic_order": "ferromagnetic"}, "notes_on_the_results": {"notes": ["Within 1.5 eV of the Fermi level the density of states, per eV and atom and averaged over about 0.1 eV, is highest (1.18) at −0.90 eV. Within 1.5 eV of the Fermi level it is lowest (0.51) at +1.40 eV."]}, "run_times": {"this_property": ["Our DFT code, r²SCAN single point with density of states, 2 runs (4 atoms, 28×28×28 k-mesh for the density of states, spin-polarised): 1.7 min (15×15×15 k-mesh) and 3.2 min (23×23×23 k-mesh) on 16 vCPUs (AMD EPYC)."]}}